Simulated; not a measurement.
{"property": "capture of carriers at a defect's level", "host": "silicon", "formula": "Si", "space_group": "Fd-3m", "defect": "Al on a site of Si next to an interstitial Si", "symbol": "Al_Si–Si_i", "level": "(+2/+1)", "series": ["Capture at the levels of Al_Si–Si_i in silicon", "Capture at the (+2/+1) level of Al_Si in silicon, alone and with a neighbouring defect", "Capture at the (+2/+1) level of Si_i in silicon, alone and with a neighbouring defect"], "method": "Every value is calculated by DFT, and not measured, in our plane-wave PAW DFT code. Each is under its method's name: the screened hybrid HSE06; DD-r²SCAN, which is r²SCAN with a share of 1/ε∞ = 0.089 of unscreened exact exchange; the middle-range hybrid HISS; or plain r²SCAN, whose gap is too narrow. The cell has 216 sites, on r²SCAN's lattice, with a shifted 2×2×2 k-mesh and smooth cutoffs centred on 300 eV (HSE06, DD-r²SCAN, HISS and r²SCAN). Each charge's start came from a search of many sites, shapes and spins in r²SCAN and HSE06, on an earlier build. HSE06 relaxed those starts. To find two states that a downhill path joins, one charge's structure is then given the other charge and relaxed. Each method relaxed both states at those spins, and followed each along the line through the minima, with closed shells kept unpolarised. Lower electronic states were searched for at both minima's structures, and not at the other points. The points take a looser SCF tolerance than the default, which moved a test's energy by under 0.2 meV. Where the carrier leaves its orbital on the defect, the difference of the two curves is extended as a straight line. Levels have Kumagai and Oba's correction (Phys. Rev. B 89, 195205), and count from that method's own band edges. Cross-sections follow Alkauskas, Yan and Van de Walle (Phys. Rev. B 90, 075202), on each method's anharmonic curves. All take HSE06's electron–phonon coupling with the bands within 26 meV of the edge, uncorrected for the cell's charge, and a point charge's Sommerfeld factor at HSE06's harmonic mean mass. That analysis is by our own code. There is no spin–orbit coupling, dispersion term, vibrational entropy or narrowing of the gap by vibrations.", "lab_check": {"result": "This kind missed most of the marks that were set before it was compared with measurements. Only its levels passed. The figures are HSE06's, mostly for Si, Ge and GaN, and no gate oxide or silicon nitride was checked.", "levels": "Passed in HSE06 and DD-r²SCAN, and missed in the other two. 55 of 57 were found, and missed by 0.13 eV on average (10% of the gap), and by up to 0.67. DD-r²SCAN's missed by 0.13, HISS's by 0.18 and r²SCAN's by 0.28. Differences within a host missed by 0.14 eV, which is 90% of their mean size, though those over 0.2 eV had the right sign in 93% of pairs. The only three in oxides (Ga₂O₃ and ZnO) were all about 0.4 eV too shallow (34 to 71% of their depth). HSE06's gaps of GaN and AlN are 8% too narrow, and the other hybrids' 5 to 16% too wide. Oxides' gaps may be further off.", "relaxation_energies": "Missed. 20 were too large by 0.17 eV on average (53% of the measured mean), as an offset and not a factor, and the other hybrids' were larger still. In GaN about 0.07 eV of that comes from how the measured ones are defined. Changes within a host were good to 28%, and those over 0.1 eV had the right sign in 96% of pairs. Ten phonon energies were 37% too low, largely as they leave out the ions beyond the cell.", "light": "Missed. All 16 energies were too low, by 0.45 eV on average (17%; DD-r²SCAN's missed by 12% and HISS's by 11%) and by up to 1.3 in ZnO, though changes over 0.2 eV within a host all had the right sign. Ten widths in GaN were within 11% on average, but their order was unreliable.", "cross_sections": "Missed badly. 30 of 44 got a value. The 16 that release under three times their relaxation energy were off by a median factor of 10, and by up to 10⁵. The other 14 were off by a median factor of about 6,000, and by up to 10¹⁰ or more, nearly all too low, as were all 7 at attractive centres.", "barriers": "Missed. The cross-sections' own had a value for only 11, which missed by 0.02 eV on average, or as much as their size. Of the 16 classical barriers on the curves, 8 were under 0.1 eV, and the rest were 0.12 to 2.3 eV. So a high barrier or a small cross-section here doesn't show that the real capture is slow."}, "known_error": "A random sample, of 69 levels of 25 defects, was repeated in HSE06 in a cell about twice as large, at one k-point. In gaps over 2 eV the levels moved by 0.3% of the gap on average, the relaxation energies by 1.5% of their mean and the barriers by 5% of theirs. In narrower gaps those were 1.3%, 7% and 27%, the last mostly in a few cases. Cross-sections typically moved under twofold, but at worst by over 10⁵ (in Ge). By the later, fuller set of those repeats, about one in nine distances between the minima, and one in seven Huang–Rhys factors, moved by 10% or more. Searching 26 crossings in all coordinates changed their barriers by about 20% of their mean, and lowered 5 by over 0.1 eV. In a small cell, VASP's HSE06 repeated 172 sums of the two relaxation energies to 0.3% of their mean in the wider gaps, and to 0.5% in the narrower. In one more it ended in another electronic state, and was 55% higher. A barrier that rests on an extended curve is rough. Searching 61 defects again, with three times the random moves, found a lower state at 7 of their 183 stable charges (4%).", "definitions": "Q is the mass-weighted distance along the straight line from the higher charge's minimum (x = 0) to the lower's (x = 1). A charge's relaxation energy is its energy at the other's structure above its own minimum. Its phonon energy is from the cell's curvature along Q about that minimum, and its Huang–Rhys factor counts the phonons in its relaxation. A barrier on the curves is the least classical energy at which the two states meet, with the carrier at its band's edge. Tunnelling or a crossing off the line can make a real activation energy far lower, and a repulsive centre's field adds to it. Marcus's is (released − λ)²/4λ, for the mean relaxation energy λ, where the two are within twofold. A capture is inverted if it releases more than the final charge's relaxation energy. Light's energies are vertical ones, between the level and that band's edge. They're given where they lie in the gap and both charges keep the carrier on the defect, and don't show that it glows. A width is at half height, for a Gaussian. It takes one vibration along the line for all those in the cell, and so is narrower than they would give wherever soft and stiff ones both take part. A cross-section is for direct capture by many phonons alone, into one final structure, and is the coefficient over √(3kT/m), with the density-of-states mass. It leaves out capture through excited or hydrogen-like states, other vibrations, Auger capture and light, so a real one can be far larger. The carrier is taken to be in its band, though many oxides trap holes by themselves. A host's atom between the sites, with an empty site beside it, has sometimes just swung aside by about 1 Å, with its bonds whole. A small v is a vacancy.", "notes_with_values_in_HSE06_unless_they_name_another_method": ["Some of these results are doubtful; see the notes after them."], "band_gap_eV": {"HSE06": 1.14, "DD-r²SCAN": 1.15, "HISS": 1.42, "r²SCAN": 0.77}, "level_above_valence_band_eV": {"HSE06": 0.2, "DD-r²SCAN": 0.2, "HISS": 0.41, "r²SCAN": -0.03}, "distance_between_the_minima_u½Å": {"HSE06": 0.28, "DD-r²SCAN": 0.27, "HISS": 0.27, "r²SCAN": 0.27}, "longest_move_of_an_atom_Å": {"HSE06": 0.01, "DD-r²SCAN": 0.01, "HISS": 0.01, "r²SCAN": 0.01}, "states": [{"charge": 2, "net_spin_μB": 1, "structure_in_HSE06": "One Al lies between the sites, with 10 Si at 2.48 to 2.77 Å.", "relaxation_energy_eV": {"HSE06": 0.01, "DD-r²SCAN": 0.01, "HISS": 0.01, "r²SCAN": 0.01}, "phonon_energy_meV": {"HSE06": 34, "DD-r²SCAN": 34, "HISS": 35, "r²SCAN": 33}, "Huang_Rhys_factor": {"HSE06": 0.32, "DD-r²SCAN": 0.3, "HISS": 0.31, "r²SCAN": 0.29}}, {"charge": 1, "net_spin_μB": 0, "structure_in_HSE06": "One Al lies between the sites, with 10 Si at 2.49 to 2.76 Å.", "relaxation_energy_eV": {"HSE06": 0.01, "DD-r²SCAN": 0.01, "HISS": 0.01, "r²SCAN": 0.01}, "phonon_energy_meV": {"HSE06": 33, "DD-r²SCAN": 33, "HISS": 35, "r²SCAN": 33}, "Huang_Rhys_factor": {"HSE06": 0.31, "DD-r²SCAN": 0.3, "HISS": 0.31, "r²SCAN": 0.28}}], "electron_capture": {"reaction": "Al_Si–Si_i(+2) + e⁻ → Al_Si–Si_i(+1)", "centre": "attractive", "energy_released_eV": {"HSE06": 0.94, "DD-r²SCAN": 0.94, "HISS": 1.01, "r²SCAN": 0.8}, "barrier_on_the_curves_eV": {"HSE06": "over 2.5", "DD-r²SCAN": "over 2.5", "HISS": "over 2.5", "r²SCAN": "over 2.5"}, "Marcus's_barrier_eV": {"HSE06": "over 2.5", "DD-r²SCAN": "over 2.5", "HISS": "over 2.5", "r²SCAN": "over 2.5"}, "emitted_light_eV": {"HSE06": 0.93, "DD-r²SCAN": 0.93, "HISS": 1.0}, "its_width_at_0_K_eV": {"HSE06": 0.04, "DD-r²SCAN": 0.04, "HISS": 0.05}, "absorbed_light_that_frees_the_carrier_eV": {"HSE06": 0.95, "DD-r²SCAN": 0.95, "HISS": 1.02}, "doubts_on_the_cross_section": "In HSE06 the capture releases over three times its relaxation energy, where one vibration gives far too little, and other routes usually take over. An attractive centre often captures much faster through its hydrogen-like states.", "direct_multiphonon_cross_section_at_300_K_cm²": {"HSE06": "under 1e-24", "DD-r²SCAN": "under 1e-24", "HISS": "under 1e-24", "r²SCAN": "under 1e-24"}, "in_HSE06": {"coupling_eV_per_u½Å": 0.013, "coupling_taken_at": "Al_Si–Si_i(+1)", "Sommerfeld_factor_at_300_K": 15.0}}, "hole_capture": {"reaction": "Al_Si–Si_i(+1) + h⁺ → Al_Si–Si_i(+2)", "centre": "repulsive", "energy_released_eV": {"HSE06": 0.2, "DD-r²SCAN": 0.2, "HISS": 0.41, "r²SCAN": -0.03}, "barrier_on_the_curves_eV": {"HSE06": 0.69, "DD-r²SCAN": 0.8, "HISS": "over 2.5", "r²SCAN": 0.03}, "Marcus's_barrier_eV": {"HSE06": 0.82, "DD-r²SCAN": 0.93, "HISS": "over 2.5", "r²SCAN": 0.03}, "emitted_light_eV": {"HSE06": 0.19, "DD-r²SCAN": 0.19, "HISS": 0.4}, "its_width_at_0_K_eV": {"HSE06": 0.05, "DD-r²SCAN": 0.04, "HISS": 0.05}, "absorbed_light_that_frees_the_carrier_eV": {"HSE06": 0.21, "DD-r²SCAN": 0.21, "HISS": 0.42}, "doubts_on_the_cross_section": "In HSE06 the capture releases over three times its relaxation energy, where one vibration gives far too little, and other routes usually take over. The coupling along the line is very weak, as it is where symmetry forbids it, so other vibrations, or a band just past the edge, may carry the capture.", "direct_multiphonon_cross_section_at_300_K_cm²": {"HSE06": 3.6e-24, "DD-r²SCAN": 1.9e-24, "HISS": "under 1e-24", "r²SCAN": 2.1e-22}, "in_HSE06": {"coupling_eV_per_u½Å": 0.0001, "coupling_taken_at": "Al_Si–Si_i(+2)", "Sommerfeld_factor_at_300_K": 0.042, "coefficient_at_300_K_cm³_per_s": 5.6e-17, "cross_section_cm²": {"150 K": "under 1e-24", "450 K": 1.4e-23}, "its_activation_energy_near_300_K_eV": 0.08}}, "agreement_between_methods": {"the_level_lies": {"in the gap's lower half": "HSE06, DD-r²SCAN and HISS", "outside the gap": "r²SCAN"}, "the_lower_barrier_on_the_curves_is": {"the hole's": "HSE06, DD-r²SCAN and r²SCAN", "neither, within 0.05 eV or both too high": "HISS"}, "the_electron's_capture_is": {"inverted": "HSE06, DD-r²SCAN, HISS and r²SCAN"}, "the_hole's_capture_is": {"inverted": "HSE06, DD-r²SCAN and HISS", "not inverted": "r²SCAN"}, "range_of_λ_among_the_hybrids_as_percent_of_its_mean": 6}, "atoms_in_HSE06": {"orbital_that_takes_the_carrier": "By Löwdin's projections at x = 0.5 and one k-point, which can make like atoms differ, it has 27% on Al1 (mostly s), 5% on Si15 (mostly p), 5% on Si16 (mostly p) and 5% on Si14 (mostly p), and 10% on the half of the atoms that is furthest from the defect.", "bonds_and_near_distances_that_change_most_Å_from_+2_to_+1": ["Si10–Al1 2.768 → 2.763", "Si9–Al1 2.768 → 2.763", "Si6–Al1 2.768 → 2.763", "Si8–Al1 2.768 → 2.763", "Si7–Al1 2.768 → 2.763", "Si5–Al1 2.768 → 2.763"], "columns": "atom | place at x = 0, in Å from the defect's middle | move to x = 1, in Å | moments at x = 0 and 1, in μB", "nearest_atoms": ["Al1 | 0.00 0.00 0.00 | 0.00 0.00 0.00 | 0.17 0.00", "Si1 | 1.43 -1.43 1.43 | 0.00 0.00 0.00 | 0.04 0.00", "Si2 | 1.43 1.43 -1.43 | 0.00 0.00 0.00 | 0.04 0.00", "Si3 | -1.43 1.43 1.43 | 0.00 0.00 0.00 | 0.04 0.00", "Si4 | -1.43 -1.43 -1.43 | 0.00 0.00 0.00 | 0.04 0.00", "Si5 | 2.77 0.00 0.00 | -0.01 0.00 0.00 | 0.03 0.00", "Si6 | 0.00 0.00 2.77 | 0.00 0.00 -0.01 | 0.03 0.00", "Si7 | 0.00 2.77 0.00 | 0.00 -0.01 0.00 | 0.03 0.00", "Si8 | 0.00 -2.77 0.00 | 0.00 0.01 0.00 | 0.03 0.00", "Si9 | 0.00 0.00 -2.77 | 0.00 0.00 0.01 | 0.03 0.00", "Si10 | -2.77 0.00 0.00 | 0.01 0.00 0.00 | 0.03 0.00", "Si11 | 2.73 -2.73 -2.73 | -0.01 0.01 0.01 | 0.00 0.00", "Si12 | -2.73 -2.73 2.73 | 0.01 0.01 -0.01 | 0.00 0.00", "Si13 | -2.73 2.73 -2.73 | 0.01 -0.01 0.01 | 0.00 0.00", "Si14 | 2.80 2.80 -2.80 | 0.00 0.00 0.00 | 0.04 0.00", "Si15 | -2.80 2.80 2.80 | 0.00 0.00 0.00 | 0.04 0.00", "Si16 | -2.80 -2.80 -2.80 | 0.00 0.00 0.00 | 0.04 0.00"]}, "curves_in_HSE06": {"columns": "x | Q in u½Å | the cell's energy in eV above its own minimum, of Al_Si–Si_i(+2) | of Al_Si–Si_i(+1). Brackets mark a point that the curve leaves out, as one charge's electrons are changing their state there or before it, and a dash one that wasn't obtained.", "points": ["-15.52 | -4.34 | 2.600 | 2.890", "-11.40 | -3.19 | 1.401 | 1.625", "-7.47 | -2.09 | 0.601 | 0.758", "-3.61 | -1.01 | 0.140 | 0.224", "0.00 | 0.00 | 0.000 | 0.010", "0.50 | 0.14 | 0.003 | 0.003", "1.00 | 0.28 | 0.011 | 0.000", "4.65 | 1.30 | 0.231 | 0.139", "8.58 | 2.40 | 0.783 | 0.599", "12.60 | 3.52 | 1.683 | 1.398", "16.85 | 4.71 | 2.995 | 2.598"]}, "host_crystal": {"primitive_cell_Å": ["0.0000 2.7221 -2.7221", "-2.7221 -2.7221 0.0000", "0.0000 2.7221 2.7221"], "supercell_matrix": [[-3, -6, -3], [-3, 0, 3], [-3, 0, -3]], "nearest_image_Å": 16.3, "means_over_directions_in_HSE06": {"optical_permittivity": 11.22, "static_permittivity": 11.2}, "masses_of_one_band_and_valley_in_HSE06": {"electron": {"density_of_states": 0.32, "harmonic_mean": 0.26}, "hole": {"density_of_states": 0.57, "harmonic_mean": 0.22}}}, "notes_on_the_results": {"notes_with_values_in_HSE06_unless_they_name_another_method": ["In Al_Si–Si_i(+2), Al has left its site.", "In Al_Si–Si_i(+1), Al has left its site.", "In r²SCAN the level lies outside the gap, so one of the two charges would give up its carrier to a band."]}, "run_times": ["HSE06 relaxation and search for lower electronic states in our DFT code, 3 runs (217 atoms): 25 to 30 s each on one H100.", "HSE06 in our DFT code: both charges' relaxations, the points of both curves, and the searches for lower electronic states (217 atoms): 219 s on one H100.", "HSE06 relaxation of the perfect supercell, and band edges in the primitive cell, in our DFT code (216 atoms): 23 s on one H200.", "HSE06 electron–phonon couplings with the band edges in our DFT code (217 atoms): 227 s on one H100.", "DD-r²SCAN in our DFT code: both charges' relaxations, the points of both curves, and the searches for lower electronic states (217 atoms): 301 s on one H100.", "DD-r²SCAN relaxation of the perfect supercell, and band edges in the primitive cell, in our DFT code (216 atoms): 19 s on one H200.", "HISS in our DFT code: both charges' relaxations, the points of both curves, and the searches for lower electronic states (217 atoms): 225 s on one H100.", "HISS relaxation of the perfect supercell, and band edges in the primitive cell, in our DFT code (216 atoms): 29 s on one H100.", "r²SCAN in our DFT code: both charges' relaxations, the points of both curves, and the searches for lower electronic states (217 atoms): 1,747 s on 32 vCPUs (AMD EPYC 9755).", "r²SCAN relaxation of the perfect supercell, and band edges in the primitive cell, in our DFT code (216 atoms): 36 s on 32 vCPUs (AMD EPYC)."]}